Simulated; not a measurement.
{"formula": "Ge4Sb2Te7", "space_group": "R-3m", "property": "infrared spectrum", "method": {"name": "r²SCAN+rVV10, from the harmonic vibrations at Γ and the Born charges, with the response to a field in r²SCAN", "program": "dft", "known_error": "In our tests of r²SCAN on 200 measured infrared and Raman lines of 41 crystals, half of the frequencies were within 1.6% and nine in ten within 7%, soft ones worst, but no intensity was compared with a measurement."}, "notes": ["By symmetry, the optical modes are 6A1g + 6Eg, seen in Raman spectra alone; and 6A2u + 6Eu, seen in infrared spectra alone.", "Only a few kinds of bond are examined in naming a mode's motion, so it may also stretch others.", "The lines are at their harmonic, transverse frequencies, and a negative one is imaginary. Stability away from Γ wasn't calculated. Intensities are areas, averaged over directions and for a mole of the formula as it's written. A relative one has the largest as 100, and is null where symmetry forbids the line. Brackets give the direction of the field that is absorbed. Only the main shares of the kinetic energy are given.", "The remaining notes are on the crystal's structure and ground state.", "The ground state's two gaps alone don't show whether spin–orbit coupling has inverted the bands.", "Without spin–orbit coupling, a narrow gap in r²SCAN+rVV10 of a compound of Sb, Te, Hg or Tl can be too wide as well as too narrow.", "With spin–orbit coupling a gap in r²SCAN+rVV10 is usually too narrow, unless the bands are inverted, so it needn't be nearer the real one than the gap without."], "caution": "Some of these results are doubtful; see the notes after them.", "structure": {"cell": {"a": 4.23, "c": 72.338}, "sites": [["Ge", "6c", 0, 0, 0.0708], ["Ge", "6c", 0, 0, 0.3098], ["Sb", "6c", 0, 0, 0.4553], ["Te", "3a", 0, 0, 0], ["Te", "6c", 0, 0, 0.1456], ["Te", "6c", 0, 0, 0.2394], ["Te", "6c", 0, 0, 0.3804]], "relaxed_in": "r²SCAN+rVV10", "starting_structure": "a calculated one, made by putting other elements into a structure from the Materials Project or the Crystallography Open Database and relaxing it with the learned potential PET-OMat"}, "values": {"infrared_active_lines": 12, "strongest_line_cm-1": null}, "ground_state": {"method": "r²SCAN+rVV10", "program": "dft", "energy_above_hull_meV_per_atom": 27, "magnetic_order": "none"}, "notes_on_the_results": {"notes": ["In r²SCAN+rVV10 the least direct gap is only 0.27 eV, under our limit of 0.3 eV, below which the response to a field may not be converged. So the spectrum's numbers are only as calculated, and the instability is unsure too. None but the number of lines counts as a value.", "The mode at 81i cm⁻¹ would give the strongest line if its frequency were real.", "The Born charges, as means over directions and each element's atoms, are 8.31 for Ge, 8.50 for Sb and −7.18 for Te. A line's dipole needn't follow from the mean Born charges, since their principal values run from 5.52 to 9.90 for Ge, from 5.24 to 10.12 for Sb and from −9.67 to −2.17 for Te.", "An imaginary frequency means that in r²SCAN+rVV10 the crystal would distort along that vibration. Moving the atoms along the vibration at 81i cm⁻¹ would lower the space group to Cm or C2, or further, depending on how its components are combined.", "Spin–orbit coupling more than halves the gap in r²SCAN+rVV10, so these values, which leave it out, may be far off."]}, "run_times": {"this_property": ["r²SCAN+rVV10 finite-difference Γ-point phonons with their ground state (13 atoms, 121 k-points): 2.0 min on 16 vCPUs (AMD EPYC).", "r²SCAN DFPT permittivity and Born charges with their ground state (13 atoms, 121 k-points, 961-point k-mesh for the density and further k-points of its own for the field's response): 3.2 min on 16 vCPUs (AMD EPYC).", "Together these used 82 vCPU-minutes."]}}